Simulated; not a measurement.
{"formula": "Ag6CoF12", "space_group": "R-3", "property": "magnetic ground state among collinear orders", "method": {"name": "r²SCAN", "program": "dft", "known_error": "On oxides and halides that come out as metals without a U in our tests, it told rightly whether a magnet has a net moment or is an antiferromagnet in 25 of 44, and gave moments to 32 of 38 that have no magnetic order. Its competing phases and elements may have used any of our builds. Put on one zero, their energies agreed within 0.13 meV per atom in nine of ten, but about one magnetic run in fifty ended in another state."}, "notes": ["The moments are spins alone, and a site's is that within a sphere whose radius is about 0.4 of its atom's shortest bond.", "A label such as F1 counts that element's sites, in the structure's order.", "Without a U, r²SCAN can turn an insulating oxide or halide with moments into a metal.", "r²SCAN can give a metal moments that are too large, or that the real one lacks, and can choose the wrong order."], "caution": "Some of these results are doubtful; see the notes after them.", "structure": {"cell": {"a": 9.68, "c": 9.783}, "sites": [["Ag", "18f", 0.0475, 0.2601, 0.6579], ["Co", "3a", 0, 0, 0], ["F", "18f", 0.0315, 0.222, 0.3942], ["F", "18f", 0.0652, 0.1816, 0.8969]], "relaxed_in": "r²SCAN", "starting_structure": "a calculated one from the Alexandria database"}, "values": {"magnetic_order": "ferromagnetic", "kind_of_order_is_decided_in_this_method": false, "net_moment_μB_per_formula_unit": 3.0, "magnetisation_T": 0.13, "site_moments_μB": {"Ag": 0.31, "Co": 0.09, "F1": 0.14, "F2": 0.03}, "spin_polarisation_at_fermi_level_percent": -100, "whole_band_gap_of_the_insulating_spin_eV": 2.37, "list_of_orders": [{"order": "parallel spins", "energy_meV_per_magnetic_atom": 0}, {"order": "spins opposed in half of the Ag–Ag pairs at 3.71 Å", "energy_meV_per_magnetic_atom": 4.0}, {"order": "spins opposed in all of the Ag–Ag pairs at 3.71 Å", "energy_meV_per_magnetic_atom": 5.8}, {"order": "spins opposed in all of the Ag–Co pairs at 3.50 Å, all of the Ag–Ag pairs at 3.71 Å and none of the Ag–Co pairs at 4.07 Å (3.0 μB on Co)", "energy_meV_per_magnetic_atom": 100}]}, "ground_state": {"method": "r²SCAN", "program": "dft", "energy_above_hull_meV_per_atom": 1}, "notes_on_the_results": {"notes": ["By their coarse meshes of k-points, the list's energies can be several meV off.", "The polarisation is averaged over about 0.1 eV, and is negative since it favours the minority spin.", "The magnetic order is undecided, since the lowest states are too close to rank with confidence. One of them has opposed spins and no net moment, and the values are for another.", "This is the lowest state found from 23 collinear starts. The list's distances and energies, per Ag, are from rougher runs with fewer k-points, on the structure relaxed from parallel spins. With the two compared states relaxed and with the full k-points, the best other state of short period (spins opposed in all of the Ag–Ag pairs at 3.71 Å) lies 2.5 meV per Ag higher. An order that turns over less often, as with two layers up and two down, or unevenly, as with one spin in four, lies closer to parallel spins, at +1.3 meV per Ag with the full k-points, but isn't counted as the best other state. The list leaves out further states, from +59 up.", "It is a half-metal, with its gap in the majority spin."]}}